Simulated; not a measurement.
{"film": "Mo", "face": "Mo(110)", "precursor": "MoCl5", "co_reactants": ["O2", "H2"], "about": "A calculated cycle of thermal atomic layer deposition (ALD), in growth on one face of the film itself, so it says nothing of nucleation on another material. Its values are calculated, and use a measurement only where they say so. The precursor and the process may never have been tried, and volatility wasn't calculated. * marks an adsorbed species, (g) a gas and (s) a solid. Formulas show which atoms are joined, and no multiple bonds.", "caveat": "In rev-vdW-DF2's tests of this slab with Cl, CO and an adatom, a finer k-mesh than the energies' moved an energy of adsorption by up to 0.03 eV (1.5%), a wider cell (where the site was the same) by 0.02 eV (0.8%), and more held layers by 0.02 eV (0.9%), where the percentages are of those energies' mean size.", "series": ["Thermal ALD on Mo(110) with O2 and then H2, in which the metal's precursor changes", "Thermal ALD on Mo(110) from MoCl5, in which the co-reactant changes", "Thermal ALD from MoCl5 and O2 and then H2, in which the film or its face changes"], "conditions": "MoCl5 at 10 Pa for 2 s, then O2 at 100 Pa for 10 s, then H2 at 100 Pa for 10 s, each followed by 5 s in vacuum.", "method": {"slab": "The slab was cut from the crystal at rev-vdW-DF2's lattice (a = 3.149 Å), and is 6.7 Å thick, with its lowest 50% of atoms held.", "dft": "Plane-wave PAW DFT in our DFT code. Each adsorbed fragment and each step was calculated alone on a slab about 11 to 14 Å wide. Learned potentials proposed poses and paths, and rev-vdW-DF2 gave the structures and the adsorbates' harmonic vibrations. r²SCAN+rVV10, optB88-vdW and RPBE are single points on those. optB88-vdW is close kin to rev-vdW-DF2, so their agreement shows little. RPBE has no dispersion, and can leave a molecule unbound on those structures, which acts as a false barrier to its landing, so its kinetics means little for bulky precursors.", "network": "The steps were listed by rule: the loss of each ligand, the scissions of small fragments, chosen transfers of H and of ligands, and the ways to volatile products. A step outside that list may be faster. A metal complex or silane that any of our cycles doses is taken only in the pose in which it lands, even where a step makes it on the face. Some have a form that is lower by 0.2 to about 2 eV, so such a step can be far too slow.", "rates": "Harmonic transition-state theory, on the adsorbates' own modes less a saddle's lowest, with those under 50 cm⁻¹ raised to that, and ideal gases with their full entropy. There's no tunnelling, and equivalent paths count once. Diffusion and a molecule's landing in its adsorbed state are assumed to have no barrier. An atom joins or leaves a solid, with no barrier, as a bare adatom. On a flat face a lone one usually lies well above the solid, so the last ligand may leave more easily at a real step or island. A metal atom can also do so with one of the face's O, as at a kink, and in a further run with one halogen. Either can give etching, which may or may not be real. Where DFT's layers of a compound film's own elements, or of Al or Zn, gather into islands, atoms also pass straight between those and the solids, which can speed etching as well as growth, though a step's values are a lone adatom's. Other atoms first have to leave theirs.", "simulation": "Our own mean-field rate equations, with 15 sites a nm² and nothing fitted to measurements, ran from the clean face for up to 100 cycles. Residues can go on building up for thousands, so even a growth that isn't marked as still changing may later fall, or stop. By-products never return, one with a metal, Si or B but no C or H leaves no faster than its vapour pressure in that functional allows (where it isn't also a reactant, and the calculated solids and 100 Pa of O2 can make it up; RPBE's is often many powers of ten above the others', and can give false etching), and the face keeps its structure. In a cycle, residues stay on top and block the face, and a solid that their chemical potentials favour is only noted. The precursor was also run by itself, on the steps that all its cycles on this face share, and once more with its metal's carbides, nitrides, oxides and phosphides free to grow and one atomic layer of the film within reach. Any carbon of its own can also become graphite, with no barrier, in a third such run, and in no other. In those three its own O, and its N except on a nitride, are crowded as its other fragments are. No other solid has a surface of its own, so the model can miss the growth of an oxide that ends a real window. The cycles ended sooner only where they repeated exactly, or were very slow to integrate. Any others are marked as still changing if their deposit varied by over 5% plus 0.005 atoms a nm² in the last 30, unless they swing. A swing's mean can depend on the time steps. Bare foreign adatoms that are under 1e-20 a site name no solid, unless the face also holds islands of them, or bare carbon chains.", "crowding": "A fragment's binding weakens as in DFT's layers of it, or of one with the same two or more atoms other than H, and steeply beyond the densest, which a small cell can make too sharp for a large ligand. Any other, and NH3, is raised by the layer's spreading pressure times its van der Waals footprint, and if it's volatile by at most its binding. Any attraction in DFT's layers is left out, unless single atoms gather into islands. A gas with a calculated vapour pressure counts as volatile above 1e-4 Pa, a sharp switch that can itself start or stop the growth. Only this cycle's own layers lend their curves, so another cycle on this face may crowd the same fragment differently. A molecule that may lie on top of the layer takes almost no room, so one that evaporates slowly can pile up past a layer. A metal complex's saddle is raised as its reactants are, and any other by the mean of its two sides. There are no hydrogen bonds between unlike species, so NH3 and H2O are hindered too much. In 5678 of our rev-vdW-DF2 calculations of a fragment or a saddle in a layer of another, made after this rule was chosen, the mean rise was 0.52 eV, and 0.80 eV by this rule, whose mean error was 0.50 eV (77% of the rises' mean size). 40% of those layers were of O, CO, Cl or F, and 75% on pure metals. A full layer can jam, since a step's products need their whole size in it, which can give a false lack of growth. Growth can be very sensitive to those sizes: making one residue 7% smaller cut one cycle's a hundredfold, and giving fragments that differ only in H their own sizes, in place of one, moved some onsets by over 200 K, in several functionals alike. The model also assumes that H crowds only H, that bare metal atoms crowd only each other, that a co-reactant's own O, N, halogen, Si, B, Al or Zn species crowd only each other (but for O beside a halide or oxide precursor), and that all the rest crowd each other. In DFT's layers those groups do crowd each other. The assumption stands in for a real layer's defects and for reactions on top of it, so the groups' amounts can add up to more than a real face holds. One further run has a single group."}, "checks_against_measurements": ["This model missed our pass mark against published processes (70% of each outcome right, and temperatures within 50 K, better than guessing their median and 75% in order). So did an earlier version, whose cases guided its changes. It ran at its own doses, on flat faces, and is fitted to no case, but wasn't built blind to any. Growth counted, self-limited or not, at any temperature that the paper tried, unless one foreign solid stayed favoured. The figures are rev-vdW-DF2's. Its new cases are too few for a pass. Of 6 processes that grew the metal, it grew it in 3, but all of those are just old cases with one more dose. In 6 that grew an oxide or a nitride, it grew no metal, but nothing else either. For 7 precursors, its temperatures of decomposition were a mean 219 K from the published ones (42% of the absolute temperature; +162 K with its sign), or 120 K (23%; +40 K) if their carbon can become graphite, against 85 K for guessing their median. Many of the published ones are only upper bounds, and one is disputed. On the old cases, which are no test of the changes, it grew the metal in 19 of the 24 that did (RPBE in 4, and rev-vdW-DF2 in 2 if every adsorbate crowds every other), and wrongly in 3 of the 11 that didn't. It was off by 78 K (16%; +58 K) in 18 lowest reported temperatures of growth, against 47 K for guessing, and by 267 K (50%; +255 K) in 8 of decomposition, or 126 K (24%; +37 K) with graphite, against 86 K. Temperatures outside 50 to 650 °C count as those ends, and without graphite 9 of the 15 precursors didn't decompose below 650 °C. Most of the processes that grew the metal burn the ligands of Ru, Rh or Ir, and none confirms the model's growth from a chloride, or of a silicide or an aluminide.", "Against the tabulated enthalpies of 26 whole reactions of 12 precursors (halides, carbonyls and RuO₄), for each molecule of precursor, the mean absolute error was 1.57 eV (47% of the mean size) in rev-vdW-DF2, 1.59 (47%) in r²SCAN+rVV10, 1.94 (57%) in optB88-vdW and 1.76 (52%) in RPBE. Every one was too far uphill in every method, so the methods' spread doesn't show this error. VASP repeated three of them in all but RPBE, and was a further 0.05 to 0.36 eV uphill (2% to 13% of the error). In rev-vdW-DF2, 93 differences between them of over 0.3 eV (5.1 on average) were 15% off, and 95% had the right sign. So rev-vdW-DF2 missed our pass mark (0.5 eV and 15%). For 3 that burn two precursors' ligands, the mean absolute error was 5.53 eV (8.9% of the mean size) in rev-vdW-DF2, 4.46 (7.1%) in r²SCAN+rVV10, 5.67 (9.1%) in optB88-vdW and 4.88 (7.8%) in RPBE. So rev-vdW-DF2 missed our pass mark (the same).", "Against 15 barriers of small molecules on Ru, Rh, Ir and NiAl, derived from measurements (three are those of functionals that match molecular beams, one of them RPBE), the mean absolute error was 0.41 eV (46% of the mean size) in rev-vdW-DF2, 0.50 (55%) in r²SCAN+rVV10, 0.35 (39%) in optB88-vdW and 0.16 (18%) in RPBE. On average rev-vdW-DF2 put the 7 from the gas 0.56 eV (77%) too low, the 5 splittings on the surface 0.29 eV (31%) too low and the 3 recombinations 0.28 eV (22%) too high. In rev-vdW-DF2, 29 differences between them of over 0.2 eV (0.87 on average) were 58% off, and 86% had the right sign. So rev-vdW-DF2 missed our pass mark (0.2 eV and 25%, with differences under 50% off and 85% right in sign). RPBE met it. Trends between faces are barely tested. No measured case had a halogen, a precursor or a large ligand, or was on Mo or a silicide.", "Against 9 binding energies of H, O and small molecules on Ru, Rh and Ir, derived from measurements, the mean absolute error was 0.33 eV (29% of the mean size) in rev-vdW-DF2, 0.49 (43%) in r²SCAN+rVV10, 0.33 (29%) in optB88-vdW and 0.29 (25%) in RPBE. In rev-vdW-DF2, all of them were too strong. RPBE's error is mostly that of NH₃ and two alkanes, which it binds too weakly or not at all. In rev-vdW-DF2, 7 differences between them of over 0.2 eV (0.61 on average) were 25% off, and 100% had the right sign. So rev-vdW-DF2 missed our pass mark (0.2 eV and 25%, with differences under 50% off and 85% right in sign). Trends between faces are barely tested. No measured case had a halogen, a precursor or a large ligand, or was on Mo or a compound."], "this_network": {"fragments": 24, "steps": {"with a saddle": 24, "with no saddle on their lowest proposed path": 3, "with an estimated top": 2, "dropped, since a fragment of theirs falls apart by itself": 3, "left out for want of a value": 1}, "layers": 4, "left_out": ["MoCl* + H* → Mo* + HCl*"]}, "how_steps_are_given": "Each functional's list is the reaction energy and the barrier (electronic, in eV), and log10 of the rate constant per second at 200, 300 and 400 °C. All are for the bare face, and count from reactants that lie apart, so crowding changes them. A rate is the constant times each reactant's coverage, and a landing's is for one site at its dose's pressure. The bonds and the prefactor are rev-vdW-DF2's, and the prefactor goes with the electronic barrier at 300 °C. The lists of fastest steps rank only scissions, chosen transfers and desorption, and not additions or most other reverse steps, which may be faster.", "cycle": {"simulation": "rev-vdW-DF2's at 400 °C", "outcome": "no growth of Mo, with solid MoO2 favoured", "route": "A closed route for one unit of film, which doesn't run at any useful rate. It's pieced together from the commonest steps in any of that simulation's cycles, with a preference for taking up a co-reactant and for ordinary by-products. On balance this route takes up no O2.", "net": {"reaction": "MoCl5(g) + 5/2 H2(g) → Mo(s) + 5 HCl(g)", "electronic energy, and free energy at 200, 300 and 400 °C with each gas at 1 bar, in eV": {"rev-vdW-DF2": [0.67, -0.34, -0.55, -0.76], "r²SCAN+rVV10": [0.77, -0.23, -0.45, -0.65], "optB88-vdW": [1.02, 0.02, -0.2, -0.4], "RPBE": [0.49, -0.52, -0.73, -0.94]}, "agreement": "The functionals agree on the sign at 300 °C, where they differ by up to 0.53 eV, or 110% of its mean size.", "by_other_methods": {"about": "Enthalpy at 298 K, partly from measurement. The gases and the solid's free atoms are in each method, in Gaussians, with rev-vdW-DF2's vibrations. The atoms condense by their elements' measured enthalpies of sublimation (CRC Handbook, 2000), and a compound forms from its elements in rev-vdW-DF2. It has no spin–orbit coupling, whose lowering of a heavy atom would put deposition further downhill. No rate or simulation uses it. Against the tabulated enthalpies of 12 reductions of gaseous halides and oxides by H₂, the mean absolute error was 0.46 eV (20% of the mean size) in ωB97M-V, 0.55 (23%) in ωB97M(2) and 0.35 (15%) in CCSD(T). So ωB97M-V missed our pass mark (0.5 eV and 15%). On the 26 reactions by which the slabs' methods were checked, the mean absolute error was 0.72 eV (21% of the mean size) in ωB97M-V, 0.85 (25%) in ωB97M(2) and 0.32 (9.4%) in CCSD(T). On the 3 that burn ligands, the mean absolute error was 1.68 eV (2.7% of the mean size) in ωB97M-V, 1.68 (2.7%) in ωB97M(2) and 0.32 (2.1%) in CCSD(T) (on the 1 that gave a value). No scored case had Rh or Ir.", "enthalpy_at_25_°C_eV": {"CCSD(T)": -1.01, "ωB97M-V": -1.13, "ωB97M(2)": -0.66}}}, "doses": [{"dose": "MoCl5", "sum": "MoCl5(g) + 5 H* → Mo(s) + 5 HCl(g)", "steps": [{"step": "MoCl5(g) → MoCl5*", "rev-vdW-DF2": [-6.33, 0.0, 3.7, 3.6, 3.6], "r²SCAN+rVV10": [-6.95, 0.0, 3.7, 3.6, 3.6], "optB88-vdW": [-6.17, 0.0, 3.7, 3.6, 3.6], "RPBE": [-4.09, 0.0, 3.7, 3.6, 3.6]}, {"step": "MoCl5* → MoCl2* + 3 Cl*, with no saddle by assumption", "note": "Many starts of MoCl5* fell apart as they relaxed on the learned potential PET-MAD, so the simulation lets it split and rejoin with no saddle, beside any path that has one. DFT didn't test that.", "reaction_energy_eV": {"rev-vdW-DF2": -2.35, "r²SCAN+rVV10": -2.27, "optB88-vdW": -2.41, "RPBE": -2.51}}, {"step": "MoCl2* → MoCl* + Cl*", "rev-vdW-DF2": [0.04, 0.38, 8.8, 9.5, 10.0], "r²SCAN+rVV10": [-0.01, 0.35, 9.1, 9.8, 10.2], "optB88-vdW": [0.06, 0.4, 8.6, 9.3, 9.9], "RPBE": [0.11, 0.49, 7.7, 8.6, 9.2], "bonds_at_the_saddle": "Mo–Cl 2.88 Å", "log10_prefactor": 12.8}, {"step": "MoCl* → Mo* + Cl*", "rev-vdW-DF2": [-0.3, 0.09, 11.7, 11.9, 12.0], "r²SCAN+rVV10": [-0.32, 0.08, 11.8, 12.0, 12.1], "optB88-vdW": [-0.28, 0.09, 11.7, 11.9, 12.0], "RPBE": [-0.19, 0.14, 11.2, 11.5, 11.6], "bonds_at_the_saddle": "Mo–Cl 2.72 Å", "log10_prefactor": 12.7}, {"step": "Mo* → Mo(s)", "reaction_energy_eV": {"rev-vdW-DF2": -1.12, "r²SCAN+rVV10": -1.18, "optB88-vdW": -1.03, "RPBE": -0.99}}, {"step": "HCl* → HCl(g)", "times": "5", "rev-vdW-DF2": [0.36, 0.36, 10.5, 11.1, 11.4], "r²SCAN+rVV10": [0.43, 0.43, 9.8, 10.4, 10.9], "optB88-vdW": [0.37, 0.37, 10.4, 11.0, 11.3], "RPBE": [-0.06, 0.0, 13.0, 13.1, 13.1], "log10_prefactor": 14.2}, {"step": "Cl* + OH* → HCl* + O*", "times": "5", "note": "Its lowest proposed path had no saddle. Any further barrier is the height of a pose on that path over the lowest one.", "rev-vdW-DF2": [1.37, 1.37, 1.0, 3.4, 5.0], "r²SCAN+rVV10": [1.51, 1.51, -0.5, 2.2, 4.0], "optB88-vdW": [1.35, 1.35, 1.2, 3.6, 5.2], "RPBE": [1.16, 1.16, 2.9, 4.9, 6.3], "log10_prefactor": 15.4}, {"step": "H* + O* → OH*", "times": "5", "rev-vdW-DF2": [1.12, 1.76, -4.9, -1.6, 0.7], "r²SCAN+rVV10": [1.17, 1.86, -5.9, -2.5, 0.0], "optB88-vdW": [1.12, 1.82, -5.4, -2.1, 0.3], "RPBE": [1.11, 1.74, -4.6, -1.4, 0.8], "bonds_at_the_saddle": "O–H 1.16 Å", "log10_prefactor": 13.9}]}, {"dose": "H2", "sum": "5/2 H2(g) → 5 H*", "steps": [{"step": "H2(g) → H2*", "times": "5/2", "rev-vdW-DF2": [-0.4, 0.0, 5.8, 5.7, 5.7], "r²SCAN+rVV10": [-0.49, 0.0, 5.8, 5.7, 5.7], "optB88-vdW": [-0.35, 0.0, 5.8, 5.7, 5.7], "RPBE": [-0.21, 0.0, 5.8, 5.7, 5.7]}, {"step": "H2* → 2 H*, with no saddle by assumption", "times": "5/2", "note": "Many starts of H2* fell apart as they relaxed on the learned potential PET-MAD, so the simulation lets it split and rejoin with no saddle, beside any path that has one. DFT didn't test that.", "reaction_energy_eV": {"rev-vdW-DF2": -1.01, "r²SCAN+rVV10": -1.13, "optB88-vdW": -0.99, "RPBE": -0.95}}]}]}, "competing_reactions": {"fastest_steps_of_each_reactant_and_ligand": {"MoCl5*": [{"step": "MoCl5* → MoCl2* + 3 Cl*, with no saddle by assumption", "values": "as above"}, {"step": "MoCl5* → MoCl4* + Cl*", "note": "Its top isn't a converged saddle, but is held where a learned potential's was. In DFT further bonds parted beyond its top.", "rev-vdW-DF2": [-1.35, 0.0, 12.5, 12.5, 12.4], "r²SCAN+rVV10": [-1.32, 0.11, 11.2, 11.4, 11.5], "optB88-vdW": [-1.41, 0.0, 13.0, 12.9, 12.8], "RPBE": [-1.34, 0.0, 13.0, 13.0, 12.9], "log10_prefactor": 12.5}, {"step": "MoCl5* → MoCl5(g)", "rev-vdW-DF2": [6.33, 6.33, -48.5, -36.9, -28.8], "r²SCAN+rVV10": [6.95, 6.95, -55.1, -42.4, -33.4], "optB88-vdW": [6.17, 6.17, -46.8, -35.5, -27.6], "RPBE": [4.09, 4.09, -24.6, -17.2, -12.0], "log10_prefactor": 18.7}], "O2*": [{"step": "O2* → 2 O*", "rev-vdW-DF2": [-6.85, 0.08, 11.6, 11.7, 11.8], "r²SCAN+rVV10": [-7.38, 0.05, 11.9, 12.0, 12.1], "optB88-vdW": [-6.89, 0.08, 11.6, 11.8, 11.9], "RPBE": [-6.29, 0.14, 11.0, 11.2, 11.4], "bonds_at_the_saddle": "O–O 1.30 Å", "log10_prefactor": 12.4}, {"step": "O2* → O2(g)", "rev-vdW-DF2": [1.65, 1.65, -1.2, 1.7, 3.7], "r²SCAN+rVV10": [1.42, 1.42, 1.2, 3.7, 5.4], "optB88-vdW": [1.7, 1.7, -1.8, 1.2, 3.3], "RPBE": [1.24, 1.24, 3.1, 5.3, 6.8], "log10_prefactor": 16.2}], "H2*": [{"step": "H2* → 2 H*", "rev-vdW-DF2": [-1.01, 0.07, 12.9, 12.9, 13.0], "r²SCAN+rVV10": [-1.13, 0.05, 13.0, 13.1, 13.1], "optB88-vdW": [-0.99, 0.09, 12.7, 12.8, 12.8], "RPBE": [-0.95, 0.07, 12.9, 12.9, 12.9], "bonds_at_the_saddle": "H–H 1.02 Å", "log10_prefactor": 13.5}, {"step": "H2* → H2(g)", "rev-vdW-DF2": [0.4, 0.4, 10.5, 11.1, 11.6], "r²SCAN+rVV10": [0.49, 0.49, 9.5, 10.3, 10.9], "optB88-vdW": [0.35, 0.35, 11.0, 11.6, 11.9], "RPBE": [0.21, 0.21, 12.6, 12.8, 13.0], "log10_prefactor": 14.7}]}, "the_precursor_alone": {"about": "One dose and purge of the precursor on the clean face at 400 °C, in rev-vdW-DF2's simulation.", "gases_given_off_less_taken_up_per_nm2": {"MoCl5(g)": -460, "MoCl4(g)": 460, "Cl2(g)": 230, "Cl(g)": 0.0086}, "left_on_each_nm2": {"Cl*": 11}, "doubt": "For its gases to leave at 400 °C, the model's crowding has to weaken their binding: MoCl4's by at least 3.1 eV and Cl2's by at least 3.7 eV. On a real face they may stay, or react in another way.", "one_of_its_routes": "MoCl5(g) → MoCl4(g) + 1/2 Cl2(g)", "steps": [{"step": "MoCl5(g) → MoCl5*", "values": "as above"}, {"step": "MoCl5* → MoCl4* + Cl*", "values": "as above"}, {"step": "MoCl4* → MoCl4(g)", "rev-vdW-DF2": [5.74, 5.74, -42.1, -31.6, -24.3], "r²SCAN+rVV10": [5.91, 5.91, -43.9, -33.1, -25.5], "optB88-vdW": [5.64, 5.64, -41.0, -30.7, -23.5], "RPBE": [3.59, 3.59, -19.2, -12.7, -8.2], "log10_prefactor": 18.9}, {"step": "2 Cl* → Cl2(g)", "times": "1/2", "note": "No minimum was found for Cl2*, whose pieces stand for it.", "rev-vdW-DF2": [6.01, 6.01, -47.2, -36.2, -28.5], "r²SCAN+rVV10": [6.52, 6.52, -52.7, -40.7, -32.3], "optB88-vdW": [6.01, 6.01, -47.2, -36.2, -28.5], "RPBE": [5.07, 5.07, -37.2, -28.0, -21.5], "log10_prefactor": 16.6}]}, "by_thermodynamics": {"about": "Each reactant's most favourable overall reaction by itself or with the film, whatever its rate, among the calculated solids and this network's gases, by rev-vdW-DF2's free energy at 300 °C.", "MoCl5": {"reaction": "3/2 Mo(s) + MoCl5(g) → 5/2 MoCl2(s)", "electronic energy, and free energy at 200, 300 and 400 °C with each gas at 1 bar, in eV": {"rev-vdW-DF2": [-3.11, -1.89, -1.65, -1.41], "r²SCAN+rVV10": [-3.41, -2.19, -1.95, -1.71], "optB88-vdW": [-3.35, -2.12, -1.88, -1.64], "RPBE": [-1.74, -0.52, -0.28, -0.04]}, "agreement": "The functionals agree on the sign at 300 °C, where they differ by up to 1.67 eV, or 116% of its mean size."}, "O2": {"reaction": "Mo(s) + O2(g) → MoO2(s)", "electronic energy, and free energy at 200, 300 and 400 °C with each gas at 1 bar, in eV": {"rev-vdW-DF2": [-6.27, -5.32, -5.13, -4.94], "r²SCAN+rVV10": [-6.48, -5.53, -5.34, -5.15], "optB88-vdW": [-6.56, -5.61, -5.42, -5.23], "RPBE": [-5.19, -4.23, -4.04, -3.86]}, "agreement": "The functionals agree on the sign at 300 °C, where they differ by up to 1.38 eV, or 28% of its mean size."}, "H2": "none"}, "decomposition_in_the_gas": {"method": "Single points in Gaussian bases in our DFT code, on PBE0-D3(BJ) structures, for the single steps that a search with the learned potential OrbMol-v2 found likeliest. Saddles have transition-state theory's rates, and bonds that break without one a ceiling, from rejoining at every collision. The rates are for 10 Pa of the vapour in 100 Pa of N2, and are forward ones alone, so less is lost where the products rejoin. Surfaces, chains and routes of several steps aren't counted, and can be far faster. Against 5 measured rates of silanes' and aluminium alkyls' eliminations at high pressure, the rates were off by a mean factor of 18.1 in ωB97M-V, 19.8 in PBE0-D3(BJ) and 86.0 in r²SCAN-D4. As free-energy barriers, in ωB97M-V, 8 differences between them of over 0.2 eV (0.68 on average) were 29% off, and 100% had the right sign. So ωB97M-V missed our pass mark (tenfold, with differences under 50% off and 85% right in sign). No transition metal's rate was checked, nor the slowing at low pressure. These rates aren't in the simulation.", "MoCl5": {"fastest_at_400_°C": "MoCl5 → MoCl4 + Cl", "log10 of a ceiling on the calculated channels' forward rate per second at 200, 300 and 400 °C": {"ωB97M-V": [-2.2, 0.4, 2.0], "PBE0-D3(BJ)": [-3.7, -0.8, 1.1], "r²SCAN-D4": [-5.9, -2.4, -0.1], "ωB97M(2)": [-4.0, -1.0, 0.9], "CCSD(T)": [-3.0, -0.3, 1.5]}}, "O2": {"fastest_at_400_°C": "O2 → 2 O", "log10 of a ceiling on the calculated channels' forward rate per second at 200, 300 and 400 °C": {"ωB97M-V": [-48.3, -38.7, -32.0], "PBE0-D3(BJ)": [-49.1, -39.4, -32.5], "r²SCAN-D4": [-51.4, -41.2, -34.1], "ωB97M(2)": [-47.9, -38.4, -31.7], "CCSD(T)": [-45.8, -36.6, -30.2]}}, "H2": {"fastest_at_400_°C": "H2 → 2 H", "log10 of a ceiling on the calculated channels' forward rate per second at 200, 300 and 400 °C": {"ωB97M-V": [-39.8, -31.6, -25.8], "PBE0-D3(BJ)": [-38.0, -30.1, -24.5], "r²SCAN-D4": [-39.4, -31.3, -25.6], "ωB97M(2)": [-39.8, -31.6, -25.8], "CCSD(T)": [-40.2, -31.9, -26.1]}}}}, "simulated_growth": {"about": "Simulated every 25 °C. Growth is the metal's atoms a nm² in the last cycle, and counts from 0.15. It's unlimited, as in chemical vapour deposition, if it's over 30 or if a dose of the precursor by itself still deposits over a quarter as much after 200 to 1,900 s of it, on the shared steps, which lack any traps or routes that this cycle's add. That deposit may then still be changing, by tenfold or more. What one reactant deposits otherwise is named at about that share, and etching is a net loss of the metal. Such rates assume an endless supply of gas. Self-limited growth needn't be saturated, since the cycle may clear the residues that stop a reactant by itself. A window is where growth is self-limited, the metal's share of the deposit is within 9 at.% of the film's, the precursor doesn't go on depositing with its residues, and no foreign solid is named. One is named only if it's favoured at the end of every dose (in unlimited growth, of the precursor's), among the elements and the incomplete set of compounds, nearly all binary, that were calculated. The face also has to hold over one atom a nm² of each of its foreign elements, even if only in whole ligands, so a solid may be favoured within a window too. Of several, the one that gains most for each of its atoms is named, though another may be more stable. All four functionals put every checked deposition from a halide, a carbonyl or RuO4 too far uphill, by about half of its enthalpy's mean size, so a lack of growth, or etching, may be false even where they agree.", "doubt": "MoCl4 leaves as fast as its vapour pressure in the model allows at 50 °C in optB88-vdW. That rate is an upper bound, and the pressure can be several powers of ten off, so any etching, onset or end of growth there is unsure. Near or below the simulated amounts of O*, DFT's layers rebuild the face or react, so their saturation is unsure, and a real face may go on reacting.", "rev-vdW-DF2": {"outcomes": {"50 to 400 °C": "no growth of Mo, with solid MoO2 favoured", "425 to 550 °C": "no growth of Mo", "575 to 650 °C": "etching"}, "°C": [100, 150, 200, 250, 300, 350, 400], "Mo in a cycle": [0, 0, 0, 0, 0, 0, 0], "Mo from the precursor alone": [0, 0, 0, 0, 0, 0, 0], "at_400_°C_where_the_cycles_give_no_growth": {"left_on_each_nm2": {"O*": 14}}}, "r²SCAN+rVV10": {"outcomes": {"50 to 425 °C": "no growth of Mo, with solid MoO2 favoured", "450 to 600 °C": "no growth of Mo", "625 to 650 °C": "etching"}, "°C": [100, 150, 200, 250, 300, 350, 400], "Mo in a cycle": [0, 0, 0, 0, 0, 0, 0], "Mo from the precursor alone": [0, 0, 0, 0, 0, 0, 0], "at_400_°C_where_the_cycles_give_no_growth": {"left_on_each_nm2": {"O*": 14}}}, "optB88-vdW": {"outcomes": {"50 to 425 °C": "no growth of Mo, with solid MoO2 favoured", "450 to 525 °C": "no growth of Mo", "550 to 650 °C": "etching"}, "°C": [100, 150, 200, 250, 300, 350, 400], "Mo in a cycle": [0, 0, 0, 0, 0, 0, 0], "Mo from the precursor alone": [0, 0, 0, 0, 0, 0, 0], "at_400_°C_where_the_cycles_give_no_growth": {"left_on_each_nm2": {"O*": 14}}}, "RPBE": {"outcomes": {"50 to 350 °C": "no growth of Mo, with solid Mo4O11 favoured", "375 to 500 °C": "no growth of Mo", "525 to 650 °C": "etching"}, "°C": [100, 150, 200, 250, 300, 350, 400], "Mo in a cycle": [0, 0, 0, 0, 0, 0, 0], "Mo from the precursor alone": [0, 0, 0, 0, 0, 0, -0.21], "at_400_°C_where_the_cycles_give_no_growth": {"left_on_each_nm2": {"O*": 14}}}, "rev-vdW-DF2, if every adsorbate crowds every other": {"50 to 650 °C": "no growth of Mo, with solid MoO2 favoured"}, "rev-vdW-DF2, if a metal atom can join or leave the film with one halogen, as at a kink": {"50 to 400 °C": "no growth of Mo, with solid MoO2 favoured", "425 to 525 °C": "no growth of Mo", "550 to 650 °C": "etching"}}, "one_simulated_cycle": {"about": "Cycle 3 of rev-vdW-DF2's simulation at 400 °C, on each nm². Only the largest amounts are given.", "doses": [{"dose": "MoCl5", "gases_given_off_less_taken_up": {"MoCl5(g)": -100, "MoCl4(g)": 93, "Cl2(g)": 48, "MoOCl4(g)": 9.6}, "left_after_its_purge": {"Cl*": 7.2, "O*": 4.7}}, {"dose": "O2", "gases_given_off_less_taken_up": {"O2(g)": -5.4, "Cl2(g)": 3.6}, "left_after_its_purge": {"O*": 15}}, {"dose": "H2", "gases_given_off_less_taken_up": {"H2(g)": -1.1, "H2O(g)": 1.1}, "left_after_its_purge": {"O*": 14}}]}, "simulated_window_up_to_400_°C": {"rev-vdW-DF2": "none", "r²SCAN+rVV10": "none", "optB88-vdW": "none", "RPBE": "none", "agreement": "No functional has one.", "rev-vdW-DF2, if every adsorbate crowds every other": "none", "rev-vdW-DF2, if the steps whose tops weren't found have no barrier": "none", "rev-vdW-DF2, if a metal atom can join or leave the film with one halogen, as at a kink": "none"}}